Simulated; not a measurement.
{"material": "amorphous SiO₂/largely crystalline HfO₂ with an oxide layer of 50% Cs and 50% Te", "family": "dipole layers between amorphous silica and largely crystalline hafnia", "design": {"dopant": "Te", "codopant": "Cs", "share": 50}, "added_cations_1e14_per_cm2": {"Cs": 3.63, "Te": 3.63}, "method": "Learned potentials made this structure. NEP89 quenched the two films, and PET-MAD relaxed them, and then, with every mass set to 25 u, melted the middle of the stack at 5000 K, held it at 3200 K for 4.5 ps, cooled it to 1400 K in 9 ps and then to 100 K, and relaxed it. r²SCAN at 500 eV (PAW, Γ point, dipole correction) then relaxed it for up to 12 steps, towards 0.12 eV/Å. Atoms tagged 0 stayed where the potentials put them, and those tagged 2 moved as one body. The undoped stacks' and crystalline oxides' values were calculated beforehand in the DFT code, with the same PAW files. A threshold shift is the vacuum step of a blank, which is the same stack with a layer of HfO₂, less this stack's.", "check_against_measurements": "This method missed its check: for six elements, differences between mean shifts were 0.32 V off, where 0.25 was allowed and predicting no change gives 0.44. That supports a large change's direction, and not its size. The other quantities are unchecked. No measured shift was compared for Cs. No measured shift was compared for Te.", "limits": "There is no silicon channel, gate metal or fixed charge, and the layer was put at the interface by hand. The potentials have no explicit long-range electrostatics. PET-MAD's energies favour large dipoles more than r²SCAN's do, so it probably exaggerates differences between layers. The slab's free faces can set its gap. The melt's height is fixed by an assumed volume for each oxide, which the added thickness mostly repeats.", "note": "This is one small glass. Its step scatters from glass to glass by 0.6 to 1.2 V, depending on the layer, so only the mean of many is a prediction. A state's shares are as the DFT code divides it among the atoms, and another division would give other shares.", "zero_of_the_shifts": "The blank only adds HfO₂ to HfO₂, which should shift nothing, yet its vacuum step lies 0.26 ± 0.05 V from that of the stack with no layer, for an unknown cause. So the zero of these shifts is unsure by about that much, and those from the blank were mostly more negative than the measured ones.", "threshold_shift_of_all_cells_V": {"mean": -1.445, "standard_error": 0.093, "cells": 127, "mean_from_the_stack_with_no_layer": -1.183}, "r2SCAN": {"vacuum_step_hafnia_less_silica_eV": -2.304, "slab_gap_eV": 2.679, "highest_filled_state_shares": {"Si": 0.05, "O": 0.9, "Hf": 0.0, "Cs": 0.04, "Te": 0.0}, "lowest_empty_state_shares": {"Si": 0.0, "O": 0.43, "Hf": 0.09, "Cs": 0.05, "Te": 0.43}, "threshold_shift_V": 0.526, "largest_force_left_eV_per_angstrom": 0.06, "dopants": {"Cs": {"effective_coordination_number": 6.12, "oxygen_bond_angstrom": 3.148, "share_of_its_oxygens_on_Si": 0.56, "share_of_its_oxygens_on_Hf": 0.4}, "Te": {"effective_coordination_number": 3.36, "oxygen_bond_angstrom": 1.921, "share_of_its_oxygens_on_Si": 0.14, "share_of_its_oxygens_on_Hf": 0.79}}, "Si_O_Si_bridges": 47, "oxygens_on_one_Si": 3, "O_O_bonds": 0}, "structure_from_the_learned_potentials": {"cell_angstrom": [10.5, 10.5, 30.0], "elements": "Si O O Si O O O O O O O O O O Si O O O O Si O Si O Si O O O Si O O Si O Si Si O O O O O Si O O Si Si Si Si Si O O O O O O Si Si O O O Si Si Si Si O O O O O O Si Si O O O O O Hf O O Hf Hf O O O Hf Hf O Hf O Hf O O Hf O O O O O O O O O O Hf Hf O Hf O Hf Hf Hf O O Hf O O O O O O O O Hf O O O O O O Hf O O Hf O Hf Hf O Hf O Hf Hf Hf O O O Cs Te O Cs O Te O Te O O O Cs O Cs O O Te O", "tags": "011000001100101101111111010100100110011011101011111001101100001100000110122221121212221222111222221221211121111121112211121121211222111122212122111111111111111111", "positions_angstrom": [[5.218, 5.362, 7.85], [2.511, 9.262, 12.019], [7.89, 3.856, 9.083], [4.324, 3.213, 5.961], [1.137, 1.319, 5.776], [6.629, 0.207, 5.979], [0.399, 10.289, 7.931], [4.559, 6.758, 7.29], [1.726, 6.742, 11.496], [1.622, 2.292, 10.393], [2.836, 3.386, 5.319], [2.194, 7.564, 6.506], [1.089, 8.571, 9.754], [7.838, 1.337, 8.096], [1.402, 3.382, 9.158], [9.162, 6.049, 9.99], [4.456, 1.588, 6.089], [9.138, 9.286, 9.742], [5.975, 6.594, 11.623], [8.938, 1.567, 11.894], [5.316, 5.339, 9.453], [4.558, 9.689, 9.258], [5.026, 1.306, 12.313], [6.095, 2.3, 11.682], [0.028, 6.51, 5.358], [9.001, 10.494, 12.24], [10.154, 7.907, 7.512], [1.408, 8.32, 11.318], [5.563, 3.87, 5.084], [4.366, 4.037, 7.383], [1.282, 2.601, 11.967], [4.326, 9.26, 6.138], [7.028, 4.199, 5.786], [9.211, 4.877, 8.963], [10.392, 8.432, 12.022], [3.38, 8.829, 8.502], [7.637, 2.713, 5.995], [5.718, 8.635, 9.81], [7.876, 4.128, 16.131], [1.472, 2.885, 6.055], [3.78, 5.263, 11.657], [7.703, 8.364, 11.73], [6.137, 8.188, 11.314], [0.607, 7.782, 6.188], [2.25, 5.267, 11.186], [0.201, 0.11, 6.309], [9.071, 9.119, 11.348], [5.913, 3.932, 11.738], [10.234, 2.333, 12.475], [7.549, 2.157, 12.516], [10.022, 10.316, 18.788], [1.792, 2.91, 7.647], [9.182, 0.542, 5.998], [5.26, 5.25, 11.056], [7.765, 2.286, 9.353], [9.522, 5.233, 7.408], [6.373, 1.967, 10.128], [2.22, 4.73, 9.647], [10.381, 8.952, 8.744], [7.81, 1.194, 6.494], [5.103, 0.162, 6.531], [3.623, 8.076, 7.077], [10.364, 3.742, 9.26], [8.95, 1.734, 10.314], [5.194, 0.178, 8.138], [0.514, 9.245, 5.474], [6.644, 5.122, 7.081], [0.252, 3.848, 5.582], [9.777, 5.136, 5.82], [4.044, 10.274, 12.136], [1.432, 4.226, 12.149], [8.309, 4.967, 5.099], [0.699, 1.949, 20.306], [5.42, 8.481, 23.091], [5.421, 5.762, 22.906], [1.923, 7.017, 24.488], [1.922, 5.763, 22.906], [3.62, 0.144, 16.374], [8.945, 3.484, 20.464], [5.418, 1.761, 24.48], [3.672, 4.479, 21.293], [3.668, 0.468, 24.844], [1.136, 8.804, 17.035], [7.169, 9.599, 23.377], [0.17, 4.354, 23.394], [1.917, 3.236, 23.098], [8.766, 6.774, 20.967], [7.166, 2.908, 24.914], [8.917, 1.761, 24.482], [8.919, 3.24, 23.101], [2.617, 0.357, 18.706], [6.056, 4.772, 16.944], [1.77, 5.48, 19.594], [7.169, 8.163, 24.91], [1.913, 0.513, 22.893], [8.924, 5.767, 22.913], [8.916, 0.514, 22.893], [1.922, 8.483, 23.09], [0.162, 4.176, 21.335], [0.167, 2.908, 24.916], [5.418, 0.51, 22.892], [4.047, 7.116, 20.874], [3.669, 4.351, 23.387], [3.123, 9.166, 17.638], [3.339, 1.929, 20.961], [5.381, 8.562, 20.421], [3.671, 8.165, 24.909], [1.988, 6.782, 20.949], [5.389, 5.434, 20.67], [2.018, 3.56, 20.321], [6.678, 7.044, 20.783], [0.139, 7.226, 21.355], [5.42, 7.015, 24.489], [5.233, 2.997, 16.816], [3.961, 9.945, 21.163], [7.958, 1.744, 20.53], [7.166, 0.467, 24.849], [3.673, 5.72, 24.861], [2.834, 2.382, 15.595], [6.837, 9.921, 21.161], [5.221, 1.212, 18.989], [3.67, 9.6, 23.373], [7.206, 4.402, 21.23], [5.287, 5.071, 18.784], [7.171, 5.72, 24.867], [1.794, 8.517, 19.578], [8.921, 8.486, 23.099], [0.198, 9.958, 21.337], [3.799, 1.874, 17.617], [5.42, 3.235, 23.095], [0.178, 5.72, 24.87], [1.916, 1.761, 24.481], [8.712, 8.522, 20.002], [1.884, 0.403, 20.574], [5.186, 1.21, 20.883], [5.157, 5.758, 15.498], [0.171, 9.601, 23.375], [0.165, 0.466, 24.85], [8.923, 7.018, 24.495], [8.884, 10.476, 20.606], [7.169, 4.354, 23.392], [2.62, 3.167, 18.49], [3.667, 2.909, 24.91], [0.174, 8.164, 24.909], [2.211, 5.18, 16.459], [0.046, 8.507, 18.605], [9.166, 5.479, 19.582], [9.299, 8.662, 14.958], [5.229, 9.092, 12.297], [2.39, 0.789, 14.729], [3.978, 0.022, 10.489], [4.857, 7.52, 14.763], [7.565, 6.108, 17.651], [6.382, 8.386, 15.277], [3.56, 7.863, 16.11], [6.529, 0.965, 15.186], [2.227, 1.725, 12.925], [8.771, 5.325, 12.625], [3.818, 10.398, 13.836], [8.846, 3.294, 18.461], [9.026, 4.932, 17.492], [4.803, 8.693, 18.601]]}, "structure_after_r2SCAN": {"cell_angstrom": [10.5, 10.5, 30.0], "elements": "Si O O Si O O O O O O O O O O Si O O O O Si O Si O Si O O O Si O O Si O Si Si O O O O O Si O O Si Si Si Si Si O O O O O O Si Si O O O Si Si Si Si O O O O O O Si Si O O O O O Hf O O Hf Hf O O O Hf Hf O Hf O Hf O O Hf O O O O O O O O O O Hf Hf O Hf O Hf Hf Hf O O Hf O O O O O O O O Hf O O O O O O Hf O O Hf O Hf Hf O Hf O Hf Hf Hf O O O Cs Te O Cs O Te O Te O O O Cs O Cs O O Te O", "tags": "011000001100101101111111010100100110011011101011111001101100001100000110122221121212221222111222221221211121111121112211121121211222111122212122111111111111111111", "positions_angstrom": [[5.218, 5.362, 7.85], [2.512, 9.158, 11.988], [7.871, 3.848, 9.077], [4.324, 3.213, 5.961], [1.137, 1.319, 5.776], [6.629, 0.207, 5.979], [0.399, 10.289, 7.931], [4.559, 6.758, 7.29], [1.621, 6.656, 11.489], [1.538, 2.255, 10.321], [2.836, 3.386, 5.319], [2.194, 7.564, 6.506], [1.079, 8.519, 9.74], [7.838, 1.337, 8.096], [1.372, 3.392, 9.137], [9.034, 6.102, 9.931], [4.456, 1.588, 6.089], [9.145, 9.308, 9.744], [5.986, 6.597, 11.631], [8.895, 1.567, 11.907], [5.315, 5.339, 9.456], [4.551, 9.692, 9.254], [4.983, 1.295, 12.326], [6.063, 2.287, 11.701], [0.028, 6.51, 5.358], [9.014, 10.497, 12.242], [10.154, 7.907, 7.512], [1.375, 8.253, 11.304], [5.563, 3.87, 5.084], [4.366, 4.037, 7.383], [1.221, 2.544, 11.891], [4.326, 9.26, 6.138], [7.028, 4.199, 5.786], [9.16, 4.9, 8.946], [10.371, 8.406, 12.013], [3.38, 8.829, 8.502], [7.637, 2.713, 5.995], [5.712, 8.642, 9.814], [6.98, 3.761, 16.012], [1.472, 2.885, 6.055], [3.781, 5.325, 11.661], [7.693, 8.388, 11.733], [6.128, 8.192, 11.312], [0.607, 7.782, 6.188], [2.259, 5.223, 11.184], [0.201, 0.11, 6.309], [9.074, 9.128, 11.346], [5.881, 3.922, 11.744], [10.184, 2.368, 12.471], [7.504, 2.126, 12.541], [9.139, 10.006, 18.551], [1.792, 2.91, 7.647], [9.182, 0.542, 5.998], [5.263, 5.257, 11.058], [7.737, 2.279, 9.357], [9.522, 5.233, 7.408], [6.352, 1.954, 10.146], [2.255, 4.688, 9.652], [10.381, 8.952, 8.744], [7.81, 1.194, 6.494], [5.103, 0.162, 6.531], [3.623, 8.076, 7.077], [10.356, 3.832, 9.306], [8.922, 1.755, 10.33], [5.194, 0.178, 8.138], [0.514, 9.245, 5.474], [6.644, 5.122, 7.081], [0.252, 3.848, 5.582], [9.777, 5.136, 5.82], [4.034, 10.264, 12.127], [1.494, 4.141, 12.151], [8.309, 4.967, 5.099], [-0.213, 1.667, 20.046], [4.457, 8.214, 22.859], [4.458, 5.495, 22.674], [0.96, 6.75, 24.256], [0.96, 5.496, 22.674], [2.934, -0.129, 16.202], [7.989, 3.207, 20.25], [4.455, 1.494, 24.248], [2.714, 4.219, 21.055], [2.705, 0.201, 24.612], [0.273, 8.477, 16.838], [6.206, 9.332, 23.145], [-0.792, 4.087, 23.162], [0.954, 2.97, 22.866], [7.811, 6.528, 20.729], [6.204, 2.642, 24.682], [7.954, 1.494, 24.25], [7.957, 2.973, 22.869], [1.714, 0.098, 18.442], [5.194, 4.606, 16.713], [0.8, 5.221, 19.364], [6.206, 7.896, 24.678], [0.95, 0.246, 22.661], [7.961, 5.501, 22.681], [7.954, 0.248, 22.662], [0.959, 8.216, 22.858], [-0.799, 3.895, 21.104], [-0.795, 2.641, 24.684], [4.455, 0.244, 22.66], [3.098, 6.845, 20.665], [2.707, 4.084, 23.155], [2.278, 8.911, 17.391], [2.401, 1.657, 20.717], [4.433, 8.281, 20.225], [2.709, 7.898, 24.677], [1.046, 6.498, 20.728], [4.447, 5.164, 20.454], [1.075, 3.28, 20.062], [5.728, 6.775, 20.623], [-0.811, 6.966, 21.105], [4.458, 6.748, 24.257], [4.28, 2.875, 16.611], [3.014, 9.674, 20.93], [7.022, 1.455, 20.288], [6.204, 0.2, 24.617], [2.71, 5.453, 24.629], [1.93, 2.013, 15.439], [5.867, 9.666, 20.935], [4.332, 0.999, 18.757], [2.708, 9.333, 23.141], [6.219, 4.096, 21.012], [4.456, 4.91, 18.554], [6.208, 5.453, 24.635], [0.884, 8.278, 19.404], [7.958, 8.219, 22.867], [-0.754, 9.699, 21.107], [2.901, 1.654, 17.384], [4.458, 2.969, 22.863], [-0.785, 5.454, 24.638], [0.954, 1.494, 24.249], [7.727, 8.257, 19.767], [0.956, 0.119, 20.314], [4.255, 0.937, 20.646], [4.321, 5.625, 15.271], [-0.791, 9.335, 23.143], [-0.798, 0.2, 24.618], [7.96, 6.751, 24.263], [7.945, 10.184, 20.348], [6.207, 4.087, 23.16], [1.699, 2.935, 18.248], [2.705, 2.642, 24.678], [-0.788, 7.897, 24.677], [1.418, 4.869, 16.05], [-0.802, 8.214, 18.389], [8.137, 5.191, 19.355], [8.308, 8.37, 14.86], [5.229, 9.091, 12.315], [1.967, 0.443, 14.419], [3.958, 0.01, 10.49], [4.12, 7.415, 14.581], [6.788, 5.909, 17.293], [5.548, 8.212, 15.368], [2.669, 7.692, 15.78], [6.075, 0.904, 15.39], [2.122, 1.534, 12.748], [8.879, 5.309, 12.463], [3.68, 10.379, 13.798], [8.048, 2.983, 18.264], [8.168, 4.62, 17.279], [3.892, 8.394, 18.396]]}, "run_times": ["melt and quench of 2 cells with the learned potential PET-MAD, 64 runs (162 atoms): 2,031 to 5,428 s each on 4 vCPUs (AMD EPYC, Intel Xeon).", "r²SCAN relaxation, 127 runs (162 atoms): 138 to 1,164 s each on 16 vCPUs (AMD EPYC, Intel Xeon).", "HSE06 single point, 4 runs (162 atoms): 661 to 1,314 s each on 16 vCPUs (AMD EPYC, Intel Xeon)."]}